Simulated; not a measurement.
{"formula": "ScTaNb2C4", "space_group": "P2/m", "property": "optical response and colour of a metal", "method": {"name": "r²SCAN", "program": "dft", "known_error": "In our tests on 21 metals, its reflectance near 633 nm missed the measured one by 4 percentage points in the median, but by 19 to 28 in copper, TiN and AuAl₂, and in an earlier test by 38 in VN."}, "notes": ["The spectrum is that of independent particles, without local fields or spin–orbit coupling. The free electrons' damping isn't calculated, but taken as 0.1 eV. The transitions between bands are smeared by 0.1 eV, and their lifetimes, which would smooth peaks and dips, are left out.", "A reflectance is a flat surface's at normal incidence, and the colour is that of its mirror reflection in daylight. They and ε are means over polarisations. The film is free-standing and has that mean ε, and the sunlight is AM1.5G. The sphere is far smaller than the wavelength, and a value for a range is a mean over photon energy. The dip is the lowest clear local minimum from 390 to 750 nm, and its place is only rough.", "The lowest plasmon is taken as the first energy at which ε₁ rises through zero with an ε₂ under 2, or under 5 if that zero is sharp. The strongest peak of energy loss can lie far higher. Over 8 eV ε₁ often grazes zero, so the plasmon can be many eV wide, and another zero could have counted. Its energy hasn't been tested against measurement."], "structure": {"cell": {"a": 5.512, "b": 3.179, "c": 5.512, "beta": 109.26}, "sites": [["Sc", "1a", 0, 0, 0], ["Ta", "1e", 0.5, 0.5, 0], ["Nb", "1f", 0, 0.5, 0.5], ["Nb", "1g", 0.5, 0, 0.5], ["C", "2m", 0.2549, 0, 0.7498], ["C", "2n", 0.2586, 0.5, 0.2562]], "relaxed_in": "r²SCAN", "starting_structure": "a calculated one from the Alexandria database"}, "values": {"unscreened_plasma_energy_of_free_electrons_eV": 5.31, "least_unscreened_plasma_energy_over_polarisations_eV": 5.12, "polarisation_of_plasmon_and_onset": "none, as they are those of the mean ε", "lowest_plasmon_eV": 22.35, "interband_onset_eV": null, "reflectance_percent": {"450 nm": 41, "550 nm": 35, "633 nm": 32, "650 nm": 32}, "permittivity_at_633_nm": {"ε1": 4.4, "ε2": 7.9}, "dip_in_reflectance": {"wavelength_nm": 630, "reflectance_percent": 32}, "interband_ε2": {"0.5 eV": 63, "0.75 eV": 20, "1 eV": 12, "1.25 eV": 9.2, "1.5 eV": 7.6, "2 eV": 7.6, "3 eV": 12, "5 eV": 12}, "colour_CIELAB": {"L*": 66, "a*": -1, "b*": -7, "C*": 7}, "sunlight_absorbed_by_an_opaque_piece_percent": 47, "daylight_through_a_10_nm_film_percent": 42, "width_of_hyperbolic_range_eV": 0.0, "absorption_of_a_small_sphere_in_water_um2_per_um3": {"400 to 700 nm": 13, "700 to 1350 nm": 11}, "mean_interband_ε2_from_800_to_2500_nm": 17}, "ground_state": {"method": "r²SCAN", "program": "dft", "energy_above_hull_meV_per_atom": 5, "magnetic_order": "none"}, "notes_on_the_results": {"notes": ["The free electrons' plasma energy is 5.31 eV (5.5 at 7° from a, 5.3 nearly perpendicular to the ab plane and 5.1 along b). The mean ε₁ first rises through zero at 1.68 eV, but with an ε₂ of 7.8 that is too damped to count as a plasmon. The lowest zero that is sharp, or has little loss, is the plasmon at 22.35 eV.", "Up to 8 eV, the mean ε₂ of the transitions between bands has a local peak of 15 at 4.2 eV. It is already over 1 at 0.3 eV, the lowest energy that is looked at, so no onset is given. A clear window, in which it stays under 1 just above the plasmon, is looked for only where the plasmon lies under 5 eV.", "At 633 nm, depending on the polarisation, the reflectance runs from 31 to 34%, a contrast of 3 points.", "Between 0.5 and 5 eV, a small sphere of it in water absorbs with its most prominent peak at 1.59 eV, where its cross-section for each volume is 20 μm² per μm³ and ε is −2.9 + 7.9i for the polarisation that absorbs most. By 5 eV that cross-section has risen further, to 39. The sphere's plasmon needs ε₁ near −3.5 and a small ε₂.", "From 5.54 eV to 6.45 eV, ε₁ is negative for one polarisation and positive for another, and that is the widest of several such stretches. But to count as hyperbolic it has to be larger in size than ε₂ in both, and no such range is 0.05 eV wide. Within that stretch it comes nearest at 5.92 eV, where ε is −0.66 + 10i nearly perpendicular to the ab plane and 0.72 + 10i at 9° from a."]}, "run_times": {"this_property": ["r²SCAN single point with independent-particle optics (8 atoms, 686 k-points, 86 bands, k·p interpolation between the k-points): 91 s on 4 vCPUs (AMD EPYC)."]}}